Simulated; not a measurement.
{"formula": "MgFe3Cr2V(PO4)6", "space_group": "P1", "property": "magnetic ground state among collinear orders", "method": {"name": "r²SCAN+U (U = 2.5 eV on Fe, 1 eV on Cr and 1 eV on V)", "program": "dft", "known_error": "On oxides and halides with a U in our tests, it told rightly whether a magnet has a net moment or is an antiferromagnet in 158 of 184, missed measured ordered moments by 0.3 μB on average, and gave an order to 10 of 11 that really have none. Its competing phases and elements may have used any of our builds. Put on one zero, their energies agreed within 0.13 meV per atom in nine of ten, but about one magnetic run in fifty ended in another state."}, "notes": ["The moments are spins alone, and a site's is that within a sphere whose radius is about 0.4 of its atom's shortest bond.", "A label such as Fe1 counts that element's sites, in the structure's order.", "In our tests on oxides, the gap in r²SCAN with a U missed measured ones by 0.5 eV on average, and was about as often too wide as too narrow."], "caution": "Some of these results are doubtful; see the notes after them.", "structure": {"cell": {"a": 8.368, "b": 8.42, "c": 8.615, "alpha": 93.02, "beta": 117.01, "gamma": 118.31}, "sites": [["Mg", "1a", 0.0052, 0.0004, -0.001], ["Fe", "1a", 0.3951, 0.7182, 0.5109], ["Fe", "1a", 0.4324, 0.2404, 0.0301], ["Fe", "1a", 0.8099, 0.006, 0.2177], ["Cr", "1a", 0.1104, 0.371, 0.8577], ["Cr", "1a", 0.1207, 0.8726, 0.3787], ["V", "1a", 0.8189, 0.4993, 0.7119], ["P", "1a", 0.2989, 0.8212, 0.107], ["P", "1a", 0.3237, 0.3117, 0.3326], ["P", "1a", 0.5878, 0.6026, 0.8922], ["P", "1a", 0.6433, 0.1154, 0.8319], ["P", "1a", 0.885, 0.9044, 0.6036], ["P", "1a", 0.902, 0.4243, 0.3987], ["O", "1a", 0.0455, 0.0911, 0.781], ["O", "1a", 0.0848, 0.6225, 0.4256], ["O", "1a", 0.1299, 0.1033, 0.2903], ["O", "1a", 0.1349, 0.6261, 0.9469], ["O", "1a", 0.2531, 0.9719, 0.0429], ["O", "1a", 0.2721, 0.8083, 0.2724], ["O", "1a", 0.2794, 0.287, 0.1329], ["O", "1a", 0.2973, 0.4689, 0.3774], ["O", "1a", 0.4189, 0.4497, 0.9266], ["O", "1a", 0.4515, 0.9581, 0.6455], ["O", "1a", 0.4708, 0.6636, 0.7427], ["O", "1a", 0.5232, 0.88, 0.1576], ["O", "1a", 0.527, 0.3338, 0.4783], ["O", "1a", 0.5508, 0.1809, 0.9165], ["O", "1a", 0.6623, 0.8649, 0.5231], ["O", "1a", 0.6917, 0.4038, 0.2621], ["O", "1a", 0.6966, 0.524, 0.8464], ["O", "1a", 0.7801, 0.0531, 0.9694], ["O", "1a", 0.7805, 0.7782, 0.0737], ["O", "1a", 0.8064, 0.2768, 0.8007], ["O", "1a", 0.9021, 0.7474, 0.6716], ["O", "1a", 0.9096, 0.2599, 0.3298], ["O", "1a", 0.9343, 0.4281, 0.5894], ["O", "1a", 0.9448, 0.9323, 0.4561]], "relaxed_in": "r²SCAN+U (U = 2.5 eV on Fe, 1 eV on Cr and 1 eV on V)", "starting_structure": "a calculated one from the Materials Project"}, "values": {"magnetic_order": "ferrimagnetic", "kind_of_order_is_decided_in_this_method": true, "net_moment_μB_per_formula_unit": 3.0, "magnetisation_T": 0.078, "site_moments_μB": {"Fe1": 3.99, "Fe2": -3.89, "Fe3": 3.93, "Cr1": 3.17, "Cr2": -3.17, "V": -1.49, "O2": 0.06, "O3": 0.05, "O5": -0.05, "O6": 0.04, "O7": -0.04, "O8": 0.08, "O9": -0.07, "O10": 0.05, "O11": 0.07, "O12": 0.11, "O14": -0.1, "O15": 0.08, "O16": -0.11, "O18": 0.05, "O19": 0.05, "O22": 0.1, "O24": 0.06}, "list_of_orders": [{"order": "the ground state's order (spins opposed in all of the Cr1–V pairs at 2.97 Å, all of the Cr2–Fe1 pairs at 3.01 Å, all of the Fe2–Fe3 pairs at 4.24 Å, all of the Fe1–V pairs at 4.47 Å and none of the Cr2–Fe2 pairs at 4.88 Å)", "energy_meV_per_magnetic_atom": -29}, {"order": "spins opposed in all of the Cr1–V pairs at 2.97 Å, all of the Cr2–Fe1 pairs at 3.01 Å, none of the Fe2–Fe3 pairs at 4.24 Å, all of the Fe1–V pairs at 4.47 Å and none of the Cr2–Fe2 pairs at 4.88 Å", "energy_meV_per_magnetic_atom": -28}, {"order": "spins opposed in all of the Cr1–V pairs at 2.97 Å, all of the Cr2–Fe1 pairs at 3.01 Å, all of the Fe2–Fe3 pairs at 4.24 Å, all of the Fe1–V pairs at 4.47 Å and all of the Cr2–Fe2 pairs at 4.88 Å", "energy_meV_per_magnetic_atom": -27}, {"order": "Cr opposed to Fe and V (spins opposed in all of the Cr1–V pairs at 2.97 Å, all of the Cr2–Fe1 pairs at 3.01 Å, none of the Fe2–Fe3 pairs at 4.24 Å, none of the Fe1–V pairs at 4.47 Å and all of the Cr2–Fe2 pairs at 4.88 Å)", "energy_meV_per_magnetic_atom": -23}, {"order": "Cr and V opposed to Fe (spins opposed in none of the Cr1–V pairs at 2.97 Å, all of the Cr2–Fe1 pairs at 3.01 Å, none of the Fe2–Fe3 pairs at 4.24 Å, all of the Fe1–V pairs at 4.47 Å and all of the Cr2–Fe2 pairs at 4.88 Å)", "energy_meV_per_magnetic_atom": -21}, {"order": "Fe and Cr opposed to V (spins opposed in all of the Cr1–V pairs at 2.97 Å, none of the Cr2–Fe1 pairs at 3.01 Å, none of the Fe2–Fe3 pairs at 4.24 Å, all of the Fe1–V pairs at 4.47 Å and none of the Cr2–Fe2 pairs at 4.88 Å)", "energy_meV_per_magnetic_atom": -8.8}, {"order": "parallel spins", "energy_meV_per_magnetic_atom": 0}]}, "ground_state": {"method": "r²SCAN+U", "program": "dft", "energy_above_hull_meV_per_atom": 99}, "notes_on_the_results": {"notes": ["By their coarse meshes of k-points, the list's energies can be several meV off.", "Spins are opposed in all of the Cr1–V pairs at 2.93 Å and in all of the Cr2–Fe1 pairs at 2.98 Å.", "This is the lowest state found from 48 collinear starts. The list's distances and energies, per Fe or Cr or V atom, are from rougher runs with fewer k-points, on the structure relaxed from parallel spins. With the two compared states relaxed and with the full k-points, this state lies 31 meV per Fe or Cr or V atom below parallel spins. The list leaves out further states, from −26 up.", "The electrons with a U may settle in several states, and this is the lowest that a search found in this cell."]}}